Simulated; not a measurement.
{"formula": "AuAl", "space_group": "Pnma", "property": "core-level binding energy in X-ray photoemission", "of": {"line": "Au 4f7/2"}, "method": {"name": "HSE06 without the valence electrons' spin–orbit coupling, with a core electron lifted to the Fermi level on one atom in a supercell of 32 atoms, and the valence electrons relaxed (ΔSCF)", "program": "dft", "known_error": "In our tests without moments, this calculation in HSE06 put 15 measured lines of elements past Ti too low by 0.4 to 2.8 eV, so only differences between one element's crystals should be set against measurements."}, "notes": ["The energies are the calculation's own, with no measured line to set their scale. In the supercell, the DFT code's search for a lower state of the electrons was off. Satellites, vibrations and surfaces are left out."], "values": {"binding_energy_from_the_fermi_level_eV": 84.53, "counted_from": "the Fermi level"}, "structure": {"cell": {"a": 6.196, "b": 3.567, "c": 6.246}, "sites": [["Au", "4c", 0.0077, 0.25, 0.1875], ["Al", "4c", 0.1767, 0.25, 0.5737]], "relaxed_in": "r²SCAN", "starting_structure": "a calculated one from the Materials Project"}, "ground_state": {"method": "r²SCAN", "program": "dft", "energy_above_hull_meV_per_atom": 5, "magnetic_order": "none"}, "notes_on_the_results": {"notes": ["The same calculation in plain r²SCAN gives 85.64 eV. Part of that difference is the core's own, and alike in all of the element's crystals.", "The remaining notes are on the crystal's structure and ground state.", "The crystal's relaxation began in space group P2_1/m with 8 atoms in the primitive cell, and ended within 0.03 Å of the higher symmetry of space group Pnma."]}, "run_times": {"this_property": ["HSE06 single point (8 atoms, 256 k-points): 89 s on 16 vCPUs (AMD EPYC).", "HSE06 ΔSCF core-level binding energy from a ground state and a spin-polarised core-hole run (32 atoms, 4×4×4 k-mesh): 27 min on 32 vCPUs (Intel Xeon).", "r²SCAN single point (8 atoms, 256 k-points): 8 s on 4 vCPUs (AMD EPYC).", "r²SCAN ΔSCF core-level binding energy from a ground state and a spin-polarised core-hole run (32 atoms, 4×4×4 k-mesh): 2.2 min on 16 vCPUs (AMD EPYC).", "Together these used 15 vCPU-hours."]}}